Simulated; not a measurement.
{"formula": "CsCaPmBr6", "space_group": "P-31c", "property": "band gap", "method": {"name": "HSE06, without phonons or spin–orbit coupling", "program": "our DFT code"}, "notes": ["HSE06's band edges were sought on its k-mesh, at points where the ground state's bands lie at or near their edges, and where its own levels pointed to a narrower gap. So a place that symmetry doesn't fix is usually taken from those bands, and is only rough.", "Real 4f levels can lie within the gap, and absorb light below it.", "Coordinates of k are in the reciprocal axes of the conventional cell.", "The remaining notes are on the crystal's structure and ground state.", "Pm is calculated as trivalent, with its 4f electrons held in the core, so their moment and levels are left out. Its PAW file is pslibrary's, regenerated with an added f projector that was set by agreement with VASP."], "values": {"band_gap_eV": 5.73, "gap_type": "indirect, but nearly direct", "valence_top_at": "near k = (0.33, 0, 0)", "conduction_bottom_at": "near k = (0.22, 0.22, 0.11)", "least_direct_gap_eV": 5.75, "least_direct_gap_at": "near k = (0.33, 0, 0)"}, "structure": {"cell": {"a": 7.541, "c": 14.835}, "sites": [["Cs", "2b", 0, 0, 0], ["Ca", "2c", "1/3", "2/3", 0.25], ["Pm", "2d", "2/3", "1/3", 0.25], ["Br", "12i", 0.0011, 0.3894, 0.6361]], "relaxed_in": "r²SCAN+rVV10", "starting_structure": "a calculated one from the Alexandria database"}, "ground_state": {"method": "r²SCAN+rVV10", "program": "our DFT code", "energy_above_hull_meV_per_atom": 47, "band_gap_eV": 4.98, "magnetic_order_without_4f_moments": "none"}, "notes_on_the_results": {"notes": ["At their nearest, the two edges' k-points lie 0.19 Å⁻¹ apart."], "on_the_method": {"known_error": "In our tests on ten ionic halides to which it gave 4 to 6 eV, HSE06 was 1.1 to 2.6 eV narrower than the measured band gap."}}, "run_times": {"this_property": ["Our DFT code, HSE06 single point with band energies (18 atoms, 12 k-points, bands at 4 k-points): 3.8 min on 16 vCPUs (Intel Xeon)."]}}